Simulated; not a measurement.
{"material": "amorphous Ni₅₀B₂₅W₁₇Ta₈", "nominal_atomic_percent": {"B": 25.0, "Ni": 50.0, "Ta": 8.0, "W": 17.0}, "how_its_cells_were_made": "The learned potential PET-MAD-S 1.6 cooled 6 melts of about 100 atoms (starting temperature 4200 to 4500 K) at 120 K/ps, with its pressure corrected to DFT's, to 45% of their starting temperature, and then to 300 K in a few ps. VASP, in r²SCAN at one k-point, without spin, then relaxed each glass's atoms and volume at 0 K. So fast a quench leaves more disorder than a real glass has, and the composition may really crystallise or unmix.", "cell": "Number 1 of 6. One cell's values scatter about the glass's.", "atoms_in_the_cell": {"B": 24, "Ni": 49, "Ta": 8, "W": 17}, "structure": {"method": "A learned potential's quench, relaxed in r²SCAN by VASP.", "cubic_cell_side_angstrom": 10.233, "positions_angstrom": {"B": [[5.06, 5.02, 1.21], [5.73, 9.21, 8.96], [9.84, 4.94, 5.45], [1.72, 0.24, 2.83], [8.21, 4.8, 1.91], [9.28, 8.37, 5.51], [9.94, 2.43, 0.04], [3.72, 6.03, 6.98], [6.61, 4.33, 1.22], [5.09, 8.96, 5.46], [0.46, 6.93, 9.02], [10.13, 1.86, 6.55], [0.36, 1.45, 3.25], [3.45, 1.69, 0.03], [2.24, 6.92, 6.48], [0.12, 8.07, 2.22], [8.3, 1.99, 6.63], [3.18, 5.07, 3.94], [3.97, 8.14, 1.61], [5.29, 6.67, 7.09], [4.94, 2.38, 6.26], [2.47, 10.16, 6.63], [6.65, 2.46, 9.52], [6.88, 6.07, 7.34]], "Ni": [[0.45, 6.14, 7.08], [9.57, 4.81, 3.39], [0.8, 0.41, 7.49], [4.84, 8.97, 3.38], [8.91, 0.19, 5.98], [9.89, 0.35, 9.6], [9.33, 2.78, 4.99], [7.72, 4.67, 4.84], [6.42, 0.57, 2.41], [3.16, 0.37, 8.49], [10.0, 8.38, 0.15], [7.69, 8.9, 9.63], [5.78, 8.89, 0.94], [8.6, 1.09, 3.36], [6.33, 6.9, 5.14], [2.85, 4.21, 7.74], [2.85, 1.55, 3.74], [10.03, 9.19, 3.89], [6.7, 2.63, 7.53], [7.11, 6.27, 0.89], [2.83, 1.9, 6.46], [0.96, 0.9, 5.1], [2.4, 6.34, 8.59], [9.31, 2.38, 8.36], [3.51, 6.24, 2.38], [5.92, 7.16, 2.72], [7.63, 0.56, 8.2], [5.22, 2.83, 0.79], [5.48, 0.7, 9.85], [7.36, 3.05, 2.58], [9.61, 2.93, 1.95], [1.17, 8.54, 6.08], [1.65, 8.6, 8.61], [2.36, 5.07, 5.73], [3.89, 3.38, 4.85], [3.85, 8.72, 9.81], [4.94, 0.75, 4.73], [5.98, 7.25, 8.96], [8.56, 6.62, 6.15], [2.29, 8.55, 2.77], [0.67, 3.65, 6.79], [8.23, 3.81, 10.23], [9.59, 6.26, 1.32], [3.38, 3.77, 2.44], [4.37, 6.53, 0.2], [5.09, 2.35, 3.09], [10.17, 0.13, 1.79], [3.05, 9.58, 4.89], [1.27, 4.81, 1.84]], "Ta": [[1.06, 6.72, 4.14], [5.61, 4.81, 3.5], [7.19, 9.47, 4.39], [8.34, 6.93, 3.55], [1.82, 7.07, 0.73], [6.99, 8.48, 7.03], [1.35, 3.5, 4.11], [3.1, 4.36, 0.04]], "W": [[0.4, 4.63, 9.42], [1.93, 10.01, 0.44], [6.01, 4.68, 9.19], [8.13, 8.89, 1.82], [1.58, 2.26, 8.97], [5.48, 4.58, 6.4], [4.44, 2.61, 8.5], [3.98, 0.43, 1.85], [1.62, 2.2, 1.39], [9.54, 8.64, 7.82], [3.82, 7.05, 4.82], [6.83, 2.26, 4.93], [8.4, 4.39, 7.28], [5.29, 0.35, 7.1], [8.49, 6.44, 8.97], [7.97, 1.19, 0.64], [3.87, 8.34, 7.33]]}}, "density": {"method": "The volume that VASP's r²SCAN gave after the learned potential's quench.", "known_error": "Against 31 measured amorphous metals it was 3% high on average, and its root-mean-square error in a change was 9%.", "g_per_cm3": 11.9}, "resistivity": {"method": "Calculated by the Kubo–Greenwood formula, in r²SCAN without spin, by our plane-wave PAW DFT code, at 500 eV on a shifted 3×3×3 mesh. The formula's delta function is broadened to a half-width of 0.1 eV at 1/e of its height. The conductivity is averaged over the axes. The structure is VASP's relaxed one, with no thermal motion, so the temperature enters only by the Fermi function. Spin–orbit coupling, localisation beyond the cell, and a real sample's impurities, voids and surfaces are left out.", "known_error": "It narrowly missed our bar on 93 measured amorphous metals with under 40% of Mn, Fe and Co. It was about 10% low on average, and the root-mean-square error of the logarithm was 26% (32% among films), against 53% for one constant. By a split made afterwards, the 71 that are based on transition metals give 21% against 28%, with 83% of clearly different pairs in the right order, where our bar is 85%. All ten that measure over 300 µΩ cm came out at 0.4 to 0.7 of that. Only one of the 93 held nitrogen, and none was a boride or phosphide of an early transition metal.", "cautions": ["Some of these results are doubtful; see the notes after them."], "at_300_k_microohm_cm": 178.0, "at_other_broadenings_microohm_cm": {"0.05 eV": 181.0, "0.2 eV": 171.0, "0.4 eV": 166.0}, "notes_on_the_results": {"cautions": ["In this cell, the program found no broadening at which the conductivity is level at 300 K.", "Among the checked alloys that were calculated at 100 to 200 µΩ cm, one constant did as well as this method (22%), so a small difference from another such alloy may not be real."]}}, "density_of_states": {"method": "Our sums over the same levels, in r²SCAN without spin, by our plane-wave PAW DFT code, each broadened by exp(−x²/s²) with s = 0.15 eV, and counting both spins.", "known_error": "It wasn't checked against measurements. A measured Sommerfeld coefficient is larger than the bare one, by the electrons' coupling to vibrations and spins.", "at_the_fermi_level_per_ev_and_atom": 0.62}, "run_times": ["r²SCAN ground state and Kubo–Greenwood sums in our DFT code (98 atoms): 158 s on 16 vCPUs (AMD EPYC)."]}